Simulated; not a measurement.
{"formula": "SrCaFeSnO6", "space_group": "F-43m", "property": "optical response and colour of a metal", "method": {"name": "r²SCAN+U (U = 2.5 eV on Fe)", "program": "dft", "known_error": "In our tests on 21 metals, its reflectance near 633 nm missed the measured one by 4 percentage points in the median, but by 19 to 28 in copper, TiN and AuAl₂, and in an earlier test by 38 in VN."}, "notes": ["The spectrum is that of independent particles, without local fields or spin–orbit coupling. The free electrons' damping isn't calculated, but taken as 0.1 eV. The transitions between bands are smeared by 0.1 eV, and their lifetimes, which would smooth peaks and dips, are left out.", "A reflectance is a flat surface's at normal incidence, and the colour is that of its mirror reflection in daylight. They and ε are means over polarisations. The film is free-standing and has that mean ε, and the sunlight is AM1.5G. The sphere is far smaller than the wavelength, and a value for a range is a mean over photon energy. The dip is the lowest clear local minimum from 390 to 750 nm, and its place is only rough.", "These are the figures of the magnetic order that is given, and can change much with that order. The plasma energy and colour can be far off if the moments are false.", "The lowest plasmon is taken as the first energy at which ε₁ rises through zero with an ε₂ under 2, or under 5 if that zero is sharp.", "The remaining notes are on the crystal's structure and ground state.", "r²SCAN+U can choose the wrong magnetic order, or give one to a crystal that really has none."], "caution": "The crystal's structure or ground state is in some doubt; see the notes after the results.", "values": {"unscreened_plasma_energy_of_free_electrons_eV": 2.02, "lowest_plasmon_eV": null, "interband_onset_eV": null, "reflectance_percent": {"450 nm": 13, "550 nm": 6, "633 nm": 8, "650 nm": 11}, "permittivity_at_633_nm": {"ε1": 1.2, "ε2": 1.6}, "dip_in_reflectance": {"wavelength_nm": 580, "reflectance_percent": 5}, "interband_ε2": {"0.5 eV": 24, "0.75 eV": 7.8, "1 eV": 3.6, "1.25 eV": 5.3, "1.5 eV": 3.4, "2 eV": 1.4, "3 eV": 1.8, "5 eV": 1.0}, "colour_CIELAB": {"L*": 32, "a*": 6, "b*": -17, "C*": 18}, "sunlight_absorbed_by_an_opaque_piece_percent": 75, "daylight_through_a_10_nm_film_percent": 89, "absorption_of_a_small_sphere_in_water_um2_per_um3": {"400 to 700 nm": 8.2, "700 to 1350 nm": 20}, "mean_interband_ε2_from_800_to_2500_nm": 7.7}, "structure": {"cell": {"a": 7.869}, "sites": [["Sr", "4a", 0, 0, 0], ["Ca", "4b", 0.5, 0.5, 0.5], ["Fe", "4c", 0.25, 0.25, 0.25], ["Sn", "4d", 0.75, 0.75, 0.75], ["O", "24g", 0.0063, 0.25, 0.25]], "relaxed_in": "r²SCAN+U (U = 2.5 eV on Fe)", "starting_structure": "a calculated one from the Alexandria database"}, "ground_state": {"method": "r²SCAN+U", "program": "dft", "energy_above_hull_meV_per_atom": 118, "magnetic_order": "ferromagnetic"}, "notes_on_the_results": {"notes": ["The mean ε₁ first rises through zero at 1.05 eV, but with an ε₂ of 4.7 that is too damped to count as a plasmon. With such a loss a zero counts only if its width is under a fifth of its energy, and this one's width is 0.74 eV. The mean ε has no plasmon up to 24 eV.", "Up to 8 eV, the mean ε₂ of the transitions between bands has local peaks of 5.6 at 1.2 eV, 3.8 at 3.5 eV and 4.7 at 7.3 eV. It is already over 1 at 0.3 eV, the lowest energy that is looked at, so no onset is given. But it falls under 1 higher up. Counting only energies below 5 eV, it stays there longest from 2.15 eV, and that stretch ends at 2.46 eV.", "Between 0.5 and 5 eV, a small sphere of it in water absorbs with its most prominent peak at 0.93 eV, where its cross-section for each volume is 27 μm² per μm³ and ε is −3.3 + 3.7i. The sphere's plasmon needs ε₁ near −3.5 and a small ε₂.", "The remaining notes are on the crystal's structure and ground state.", "The Fe ions lie on a symmetry axis and, by a rough count from the net moment, may have their d level partly filled, and no run started from a Jahn–Teller distortion that alternates from ion to ion. So r²SCAN+U could have missed a gap that needs such a distortion, or an order of the orbitals or charges.", "The crystal comes out as a metal with its U, which suits insulators: a U favours moments, and an order of charges or orbitals that would open a gap can be missed."]}, "run_times": {"this_property": ["r²SCAN+U single point with independent-particle optics (10 atoms, 9×9×9 k-mesh, 101 bands, k·p interpolation between the k-points, spin-polarised): 1.7 min on 4 vCPUs (AMD EPYC)."]}}